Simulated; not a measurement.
{"formula": "LiMnFeF6", "space_group": "P321", "property": "refractive index and optical absorption", "method": {"name": "r²SCAN+U by independent particles, moved to HSE06's gap, without excitons, local fields, phonons or spin–orbit coupling", "program": "dft", "known_error": "We have no test on magnets, and in our tests on 54 other crystals with direct gaps over 1.2 eV, it missed the refractive index measured below the gap by 3% on average."}, "notes": ["In a magnet one shift for all transitions is crude, and those within an ion's own shell, which colour many such crystals, are missing.", "The onsets share the error of HSE06's gap. In our tests on 44 magnetic insulators of 3d metals, HSE06 missed the measured gap, mostly an edge of absorption, by 0.7 eV on average, and was usually too wide.", "Coordinates of k are in the reciprocal axes of the conventional cell.", "The remaining notes are on the crystal's structure and ground state.", "In our tests on five chlorides and bromides, the gap in r²SCAN with a U was up to 1.5 eV too narrow. We have tested no fluoride, whose gap may be several eV too narrow.", "r²SCAN+U can choose the wrong magnetic order, or give one to a crystal that really has none."], "values": {"refractive_index_at_long_wavelengths": 1.61, "electronic_permittivity": 2.59, "refractive_index_at_589_nm": 1.67, "refractive_index_at_589_nm_by_polarisation": {"across c": 1.66, "along c": 1.68}, "birefringence_at_long_wavelengths": 0.016, "birefringence_at_589_nm": 0.027, "abbe_number": 10, "onset_of_direct_absorption_at_1_per_μm_eV": 3.08, "onset_above_band_gap_eV": 0.08, "onset_of_direct_absorption_at_10_per_μm_eV": 3.2, "direct_absorption_at_589_nm_per_μm": 0, "efficiency_of_an_ideal_solar_cell_0.5_μm_thick_by_direct_absorption_percent": 3.1}, "structure": {"cell": {"a": 8.654, "c": 4.657}, "sites": [["Li", "1a", 0, 0, 0], ["Li", "2d", "1/3", "2/3", 0.4955], ["Mn", "3e", 0.6453, 0, 0], ["Fe", "3f", 0.3119, 0, 0.5], ["F", "6g", 0.1101, 0.221, 0.2409], ["F", "6g", 0.1092, 0.5331, 0.2703], ["F", "6g", 0.2176, 0.4389, 0.7246]], "relaxed_in": "r²SCAN+U (U = 1.7 eV on Mn and 2.5 eV on Fe)", "starting_structure": "a calculated one from the Materials Project"}, "ground_state": {"method": "r²SCAN+U", "program": "dft", "energy_above_hull_meV_per_atom": 0, "magnetic_order": "ferrimagnetic"}, "notes_on_the_results": {"notes": ["Every transition is moved up by 1.03 eV, which makes the least direct gap 3.02 eV, as in HSE06. That is also its band gap, to within 0.02 eV.", "The transition across r²SCAN+U's least direct gap, at a point near k = (0, 0, 0.18), is weak: its Kane energy 2|p|²/m is 0.04 eV, as a mean over polarisations (0.06 across c and 0.00 along c). That is summed over the 3 transitions within about 0.03 eV of the lowest. No transition at that point up to 3.0 eV higher has a mean Kane energy of 1 eV.", "The polarisations' onsets lie close together: their spread, from where one reaches 1 per μm to where all do, is 0.03 eV.", "Up to 10 eV, the mean ε₂, smoothed by 0.1 eV, has 6 peaks, of which the lowest in energy and the most prominent are 2.1 at 3.3 eV, 2.2 at 4.4 eV, 0.53 at 5.6 eV and 0.97 at 6.3 eV.", "Sunlight (AM1.5G) offers 1.8 mA/cm² above the band gap of 3.01 eV, of which a film 500 nm thick on a mirror, with no reflection at its front, absorbs 1.3. With only the radiative loss of a perfect absorber with that gap, a film's efficiency would be 3.1%."]}, "run_times": {"this_property": ["HSE06 single point with band energies (27 atoms, 36 k-points, bands at 5 k-points, spin-polarised): 2.1 min on 16 vCPUs (AMD EPYC).", "r²SCAN+U single point with independent-particle optics (27 atoms, 180 k-points, 45-point k-mesh for the optics, 215 bands, k·p interpolation between the k-points, spin-polarised): 79 s on 16 vCPUs (AMD EPYC).", "r²SCAN+U single point with independent-particle optics (27 atoms, 180 k-points, 1 k-point for the optics, 67 empty bands, spin-polarised): 68 s on 16 vCPUs (AMD EPYC).", "Together these used 73 vCPU-minutes."]}}